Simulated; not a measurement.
{"formula": "SrCo2SbF8", "space_group": "P-1", "property": "Mössbauer parameters", "of": {"nucleus": "121Sb"}, "method": {"name": "r²SCAN", "program": "dft", "known_error": "In our tests its isomer shifts missed 16 measured ones by 0.5 mm/s on average, and its quadrupole couplings missed 83 measured ones of various elements, three of them Sb's, by 10% in the median."}, "notes": ["The parameters are for atoms at rest. Velocities are for the γ ray of 37.13 keV. They are calculated without the U, on the structure and in the magnetic order that r²SCAN+U gave. The coupling is eQVzz, for the ground level's tabulated quadrupole moment Q of −543 mb (Stone, IAEA, INDC(NDS)-0833, 2021).", "The hyperfine field rests on the calculated magnetic order, leaves out its orbital and dipolar parts, and isn't given as a value. At Sb in Pd₂MnSb it was 15% too large (Phys. Rev. C 13, OSTI 7362589).", "The isomer shift is against InSb, from the density at the nucleus by a straight line that is fitted to the measured shifts of 16 sites. In our tests that line put InSb itself at +0.47 mm/s, and not at zero. How well it ranks similar crystals hasn't been tested.", "Spin–orbit coupling is left out, which can move the gradients at and beside Sb. In our tests it moved some heavy elements' by next to nothing, and Bi's in Bi₂Se₃ by over half.", "The gradients are those of the magnetic state, whose order, uneven filling of the orbitals or slight distortion can give a site a gradient or an asymmetry that the structure's symmetry forbids.", "Where the asymmetry is near 1, the signs and Vzz's axis say little.", "The remaining notes are on the crystal's structure and ground state.", "r²SCAN+U can choose the wrong magnetic order, or give one to a crystal that really has none."], "caution": "The crystal's structure or ground state is in some doubt; see the notes after the results.", "structure": {"cell": {"a": 4.02, "b": 5.385, "c": 7.757, "alpha": 83.99, "beta": 88.63, "gamma": 83.01}, "sites": [["Sr", "1a", 0, 0, 0], ["Co", "2i", 0.4627, 0.4656, 0.2243], ["Sb", "1b", 0, 0, 0.5], ["F", "2i", 0.0586, 0.7308, 0.7568], ["F", "2i", 0.0877, 0.752, 0.2844], ["F", "2i", 0.443, 0.2386, 0.4618], ["F", "2i", 0.4517, 0.2693, 0.9901]], "relaxed_in": "r²SCAN+U (U = 2.3 eV on Co)", "starting_structure": "a calculated one from the Alexandria database"}, "values": {"sites": {"Sb": {"isomer_shift_mm_per_s": -13.19, "quadrupole_coupling_mm_per_s": -1.96, "Vzz_1e21_V_per_m2": 4.46, "asymmetry": 0.95, "Vzz_axis": "at 68° to its shortest bond (to F)", "contact_hyperfine_field_T": null}}}, "ground_state": {"method": "r²SCAN+U", "program": "dft", "energy_above_hull_meV_per_atom": 281, "magnetic_order": "ferromagnetic", "kind_of_order_is_decided_in_this_method": false}, "notes_on_the_results": {"notes": ["At Sb the calculation gives a contact hyperfine field of +0.7 T, counted as positive along the crystal's net spin moment.", "By Löwdin's projections, Sb's valence shell holds 1.93 s and 1.32 p electrons, of which the p orbital along the axis of Vzz holds 0.43 electrons, and the two across it 0.44 each on average. These counts move charge from anions to cations, so they compare only between sites with like neighbours, and to about 0.03 electron. In our tests an imbalance of under 0.2 electron followed the gradient poorly. In a few test crystals an s electron was worth about −19 mm/s of shift, and a p electron +1.", "The remaining notes are on the crystal's structure and ground state.", "The magnetic order is undecided, since the lowest states are too close to rank with confidence.", "The electrons with a U may settle in several states, and this is the lowest that a search found in this cell.", "The ground state's Fermi level lies about 0.2 eV above a gap of about 1.9 eV, with 1 electron between them for every 12 atoms, and about 0.2 eV below a gap of about 0.4 eV, with 1 hole between them for every 12 atoms.", "The crystal comes out as a metal with its U, which suits insulators: a U favours moments, and an order of charges or orbitals that would open a gap can be missed."]}, "run_times": {"this_property": ["r²SCAN single point (12 atoms, 60 k-points, spin-polarised): 35 s on 4 vCPUs (AMD EPYC).", "r²SCAN single point, 2 runs (12 atoms, 540 k-points, spin-polarised): 85 to 90 s each on 16 vCPUs (AMD EPYC).", "r²SCAN single point with electric field gradients, 2 runs (12 atoms, spin-polarised): 86 s (540 k-points) and 2.8 min (1,152 k-points) on 16 vCPUs (AMD EPYC).", "Together these used 1.9 vCPU-hours."]}}